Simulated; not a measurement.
{"subject": "Segregation of Si in place of Al to the coincidence interface of RuAl(110) with N-terminated TiN(111)", "series": ["Guests in place of Al at the coincidence interface of RuAl(110) with N-terminated TiN(111), in which the guest changes", "Si in place of Al at the interfaces of RuAl (CsCl type), in which the other material or the faces that meet changes"], "method": "Plane-wave PAW r²SCAN, at a cutoff of 510 eV, with no spin–orbit coupling, zero-point energy or entropy. The periodic cell has 303 sites and one guest for every 1.64 nm² of the interface, 8.9 Å from its images. Its size is fixed, and its second interface, whose atoms are held, is 12.1 Å away across the RuAl. The learned potential PET-MAD proposed forms at the interface from 103 starts. r²SCAN relaxed 12 of those forms, mostly the likeliest to be lowest. The perfect crystal, in a cell of 128 sites, was searched likewise. Throughout, the perfect crystal included, the guest replaces one Al atom. It may prefer another sort of site, which isn't compared here. A guest beside a vacancy wasn't tried, and a large one may lie lower there. Nor was it tried on the sites of the TiN or inside that, where it may lie lower. Relaxations ran to 0.015 eV/Å, looser than the program's default, on 3 k-points with a Gaussian smearing of 0.25 eV. Each energy is a single point on 18 k-points, at a smearing of 0.15 eV, with a search for lower electronic states, extrapolated to no smearing. In those the program solves a few k-points and interpolates to the rest, which isn't its default, and the search's trials take a coarser mesh. The other cells' meshes are about as dense. The other methods are such single points on r²SCAN's lowest structures, scaled to their own volume of RuAl: PBEsol (480 eV, lengths × 0.9975) and RPBE (480 eV, lengths × 1.0131). Neighbours are an element's atoms up to 1.25 times as far as its nearest. A segregation energy is a form's energy less that of the guest's lowest form in the perfect crystal, so a negative one means that the interface binds it. Whether the guest would dissolve or precipitate isn't tested.", "known_errors": "In our tests on 6 cases at interfaces, twice the area moved the lowest segregation energy by 0.04 eV on average (8% of the mean size, and at most 0.11 eV), and the change in the work of separation by 0.07 eV on average (8% of the mean size, and at most 0.18 eV). Harder searches on other potentials found a form over 0.05 eV lower, in the bulk or at the interface, in none of 20 random cases, and on the faces in 4 of 20. None of those tests had a compound wire or SiO2. ", "lab_check": "Too few measurements could be compared to pass or fail our segregation energies at interfaces. Against the only one, a loosely measured enthalpy at Al's interface with Al₂O₃, r²SCAN bound the guest too weakly, by 57% of the measured size.", "clean_interface": {"method": "r²SCAN", "surface_cells_of_wire_and_partner": [13, 21], "angle_between_their_shortest_lattice_vectors_deg": 11.3, "wire_strain_percent": 0, "partner_principal_strains_percent": [1.7, -1.2], "wire_thickness_A": 12.1, "partner_thickness_A": 8.9, "wire_atoms_in_a_full_layer": 26, "wire_atoms_added_at_the_interface": 0, "wires_outer_layers": [{"atoms": 26, "spacing_from_the_partners_first_layer_A": 1.68}], "pairs_across_the_interface": {"Al-N": {"shortest_A": 1.88, "within_2.3_A": {"pairs_per_nm2": 9.2, "mean_A": 2.01}}, "Al-Ti": {"shortest_A": 2.77, "within_3.37_A": {"pairs_per_nm2": 12.8, "mean_A": 3.13}}, "Ru-N": {"shortest_A": 1.94, "within_2.6_A": {"pairs_per_nm2": 14.1, "mean_A": 2.15}}, "Ru-Ti": {"shortest_A": 2.65, "within_3.67_A": {"pairs_per_nm2": 20.2, "mean_A": 3.22}}}, "work_of_separation_J_m2": 2.64, "work_of_parting_one_layer_within_the_wire_J_m2": 4.56, "found_by": "learned potentials' searches over translations and the number of the wire's formula units, with the lowest forms relaxed in r²SCAN. The orientation and termination were chosen, and the interface was kept sharp."}, "in_the_perfect_crystal": [{"form": "in place of Al", "r²SCAN": {"site_without_the_guest": {"neighbours": "8 Ru at a mean 2.58 Å and 6 Al at a mean 2.98 Å", "Voronoi_volume_A3": 13.3}, "guest_to_neighbours_A": {"Ru": [2.52, 2.52, 2.52, 2.53, 2.53, 2.53, 2.53, 2.53], "Al": [3.02, 3.02, 3.02, 3.02, 3.02, 3.02]}, "guest_Voronoi_volume_A3": 12.7, "largest_move_of_the_host_A": 0.06, "guest_Bader_charge_e": 0.58}}], "at_the_interface": [{"form": "in place of Al, 3.0 Å from the plane", "such_places_per_nm2": 0.61, "r²SCAN": {"site_without_the_guest": {"neighbours": "8 Ru at a mean 2.58 Å and 6 Al at a mean 2.98 Å", "Voronoi_volume_A3": 13.1}, "guest_to_neighbours_A": {"Ru": [2.44, 2.47, 2.49, 2.53, 2.53, 2.54, 2.56, 2.62], "Al": [2.91, 2.93, 3.02, 3.05, 3.07, 3.09]}, "guest_Voronoi_volume_A3": 12.6, "largest_move_of_the_host_A": 0.08, "guest_Bader_charge_e": 0.59, "segregation_energy_eV": 0.02}}, {"form": "in place of Al, 3.0 Å from the plane", "such_places_per_nm2": 0.61, "r²SCAN": {"site_without_the_guest": {"neighbours": "8 Ru at a mean 2.58 Å and 6 Al at a mean 2.98 Å", "Voronoi_volume_A3": 13.2}, "guest_to_neighbours_A": {"Ru": [2.46, 2.48, 2.48, 2.52, 2.54, 2.55, 2.56, 2.58], "Al": [2.93, 2.94, 3.04, 3.05, 3.05, 3.06]}, "guest_Voronoi_volume_A3": 12.6, "largest_move_of_the_host_A": 0.11, "guest_Bader_charge_e": 0.61, "segregation_energy_eV": 0.03}}, {"form": "in place of Al, 3.0 Å from the plane", "such_places_per_nm2": 0.61, "r²SCAN": {"site_without_the_guest": {"neighbours": "8 Ru at a mean 2.58 Å and 6 Al at a mean 2.96 Å", "Voronoi_volume_A3": 13.1}, "guest_to_neighbours_A": {"Ru": [2.44, 2.48, 2.49, 2.54, 2.55, 2.55, 2.57, 2.57], "Al": [2.93, 2.94, 2.95, 3.0, 3.02, 3.08]}, "guest_Voronoi_volume_A3": 12.6, "largest_move_of_the_host_A": 0.09, "guest_Bader_charge_e": 0.61, "segregation_energy_eV": 0.05}}, {"form": "in place of Al, 3.0 Å from the plane", "such_places_per_nm2": 0.61, "r²SCAN": {"site_without_the_guest": {"neighbours": "8 Ru at a mean 2.59 Å and 6 Al at a mean 2.98 Å", "Voronoi_volume_A3": 13.3}, "guest_to_neighbours_A": {"Ru": [2.48, 2.5, 2.52, 2.53, 2.55, 2.55, 2.56, 2.56], "Al": [2.92, 2.96, 2.99, 2.99, 3.06, 3.18]}, "guest_Voronoi_volume_A3": 12.7, "largest_move_of_the_host_A": 0.09, "guest_Bader_charge_e": 0.59, "segregation_energy_eV": 0.08}}, {"form": "in place of Al, 3.0 Å from the plane", "such_places_per_nm2": 0.61, "r²SCAN": {"site_without_the_guest": {"neighbours": "8 Ru at a mean 2.59 Å and 6 Al at a mean 2.99 Å", "Voronoi_volume_A3": 13.3}, "guest_to_neighbours_A": {"Ru": [2.46, 2.5, 2.51, 2.52, 2.53, 2.54, 2.55, 2.58], "Al": [2.96, 2.96, 3.0, 3.01, 3.07, 3.15]}, "guest_Voronoi_volume_A3": 12.7, "largest_move_of_the_host_A": 0.18, "guest_Bader_charge_e": 0.6, "segregation_energy_eV": 0.09}}, {"form": "in place of Al, 3.0 Å from the plane", "such_places_per_nm2": 0.61, "r²SCAN": {"site_without_the_guest": {"neighbours": "8 Ru at a mean 2.59 Å and 6 Al at a mean 2.95 Å", "Voronoi_volume_A3": 13.2}, "guest_to_neighbours_A": {"Ru": [2.44, 2.49, 2.52, 2.54, 2.54, 2.56, 2.56, 2.61], "Al": [2.95, 2.97, 2.97, 2.97, 2.98, 3.03]}, "guest_Voronoi_volume_A3": 12.7, "largest_move_of_the_host_A": 0.11, "guest_Bader_charge_e": 0.62, "segregation_energy_eV": 0.13}}, {"form": "in place of Al, 2.9 Å from the plane (the roomiest site)", "such_places_per_nm2": 0.61, "r²SCAN": {"site_without_the_guest": {"neighbours": "8 Ru at a mean 2.61 Å and 6 Al at a mean 2.97 Å", "Voronoi_volume_A3": 13.5}, "guest_to_neighbours_A": {"Ru": [2.49, 2.49, 2.5, 2.52, 2.52, 2.53, 2.56, 2.82], "Al": [2.97, 2.97, 2.98, 2.98, 3.02, 3.1]}, "guest_Voronoi_volume_A3": 12.9, "largest_move_of_the_host_A": 0.12, "guest_Bader_charge_e": 0.59, "segregation_energy_eV": 0.22}}, {"form": "in place of Al, 0.8 Å from the plane (the tightest site)", "such_places_per_nm2": 0.61, "r²SCAN": {"site_without_the_guest": {"neighbours": "3 N at a mean 2.30 Å, 6 Ru at a mean 2.60 Å, 1 Ti at a mean 2.77 Å and 4 Al at a mean 2.99 Å", "Voronoi_volume_A3": 11.9}, "guest_off_that_site_A": 0.45, "guest_to_neighbours_A": {"Ru": [2.28, 2.33, 2.46, 2.49, 2.56, 2.59], "N": [2.54, 2.74, 2.94], "Al": [2.72, 2.84, 2.95, 3.01], "Ti": [3.1]}, "guest_Voronoi_volume_A3": 12.1, "largest_move_of_the_host_A": 0.26, "guest_Bader_charge_e": 0.91, "segregation_energy_eV": 1.02}}], "lowest_form": {"segregation_energy_eV": {"r²SCAN": 0.02, "PBEsol": 0.03, "RPBE": 0.02}, "agreement": "In r²SCAN, PBEsol and RPBE the value is within 0.05 eV of zero."}, "cohesion": {"method": "The cell is parted between its two materials by 13 Å of vacuum, with a dipole correction, and relaxed. The change in the work of separation is the guest's energy on the faces less that in its lowest form at the interface (Rice and Wang's measure), so a positive one strengthens it and a negative one embrittles it. This is ideal brittle parting, with no plasticity, and it matters only as far as the guest gathers there. r²SCAN relaxed 2 of the potential's forms on the faces. The two materials stay joined at the cell's second interface.", "lab_check": "This sort missed its lab check, of the sign of a guest's effect on adhesion. With the guest in the lowest form that counted on either face, r²SCAN (in some cases r²SCAN+rVV10) had the right sign in 12 of 13 cases where it lowers a measured adhesion, and in 6 of 11 where it raises one (3 of 11 before we found values on oxides' faces unsound, and stopped counting them). With the guest kept on the wire's face those were 9 of 13 and 9 of 11. Most of the measurements are loose, and a bare face can be far more reactive than a real one.", "doubts": ["Some of these results are doubtful; see the notes after them."], "with_the_guest_on_the_face_of_the_wire": {"form": "in place of Al, 0.2 Å beneath the outermost plane of the face of RuAl", "r²SCAN": {"site_without_the_guest": {"neighbours": "6 Ru at a mean 2.57 Å and 4 Al at a mean 2.97 Å"}, "guest_to_neighbours_A": {"Ru": [2.45, 2.45, 2.49, 2.49, 2.5, 2.5], "Al": [2.89, 2.89, 3.03, 3.03]}, "largest_move_of_the_host_A": 0.12, "guest_Bader_charge_e": 0.44, "change_in_work_function_eV": -0.01, "segregation_energy_eV": -0.1}, "change_in_work_of_separation_eV_per_guest": {"r²SCAN": -0.12, "PBEsol": -0.06, "RPBE": -0.12}, "at_this_coverage": {"r²SCAN": {"J_m2": -0.01, "percent_of_the_clean_work": -0.4}}, "agreement": "The methods agree on the sign. In r²SCAN, PBEsol and RPBE it lowers the work of this parting, which may not be the easiest. They span 0.06 eV, or 50% of the largest."}, "with_the_guest_on_the_face_of_the_other_material": "No form there counted, so there's no value, though that parting may be the easier one.", "notes_on_the_results": {"doubts": ["In r²SCAN, on the faces, the cell without the guest is magnetic, which may be an artefact."]}}, "structure": {"about": "The lowest form at the interface, relaxed in r²SCAN, in Å, from the guest outwards. The interface is normal to z.", "cell": [[-2.983, 8.436, 0.0], [-17.896, -4.218, 0.0], [0.043, -0.632, 20.997]], "atoms": "Si 0.00 0.00 0.00; Ru 1.44 0.02 -1.96; Ru -1.50 0.02 -1.96; Ru -1.36 0.01 2.08; Ru 1.44 2.08 0.15; Ru 1.46 -2.07 0.12; Ru -1.48 -2.05 0.15; Ru -1.51 2.06 0.18; Ru 1.49 -0.04 2.15; Al -0.03 -2.11 -2.00; Al -0.04 2.14 -2.00; Al 3.02 0.01 0.09; Al 0.02 2.10 2.21; Al 0.02 -2.19 2.15; Al -3.08 0.01 0.11; Al -0.04 0.01 -4.09; Al 2.94 2.12 -1.97; Al 2.97 -2.09 -1.96; N -1.03 0.32 4.02; Al -3.00 2.12 -1.96; Al -3.01 -2.09 -1.97; Al 2.95 -2.11 2.12; Al 2.97 2.08 2.13; Al 0.03 -4.21 0.11; Al -0.03 4.22 0.09; Al -2.99 -2.07 2.17; Al -2.96 2.07 2.35; N 1.95 -0.41 4.02; N 0.95 2.50 3.87; N -0.04 -2.60 4.00; Ru 1.47 -2.09 -4.07; Ru -1.52 -2.09 -4.09; Ru 1.45 2.12 -4.10; Ru -1.51 2.12 -4.11; Ru 4.45 0.02 -1.97; Ru -1.50 -4.21 -1.98; Ru 1.46 4.23 -1.98; Ru -1.51 4.23 -1.98; Ru -4.50 0.02 -1.98; Ru 4.47 -2.11 0.21; Ru 4.45 2.15 0.16; Ru -4.47 2.13 0.20; Ru -4.51 -2.10 0.17; Ti 0.27 -0.87 4.92; Ru 4.45 0.05 2.29; Ru 1.47 4.16 2.37; Ru -1.57 -4.24 2.18; Al 2.95 0.02 -4.08; Ru 1.52 -4.25 2.24; Al -3.00 0.01 -4.10; Ru -4.57 0.02 2.29; Al 2.91 4.22 0.09; Al -2.98 -4.19 0.06; N -2.00 3.02 3.93; N -2.96 -2.02 4.05; Ti -0.69 1.94 5.09; Ti -2.67 -0.27 4.88; Ti 2.26 1.31 4.95; N -3.96 1.00 3.96; N 2.95 -3.18 3.75; N 3.91 1.76 3.83; Al 0.00 -4.20 -4.09; Al -0.02 4.23 -4.10; Al 5.93 0.02 0.16; Al -6.01 0.03 0.12; Ti -1.65 -3.09 5.04; Ti 3.28 -1.49 5.00; Ti 1.32 -3.69 4.98; N 0.65 0.79 6.28; Ru 4.42 2.12 -4.05; Ru 4.44 -2.09 -4.08; Ru 1.44 -0.01 -6.22; Ru -4.48 2.13 -4.08; N 4.98 -1.07 3.93; Ru -4.51 -2.09 -4.09; Ru 4.43 4.24 -1.99; Ru -1.52 -0.01 -6.27; Ru -4.50 -4.20 -2.00; Al -0.04 -2.09 -6.17; Ru 4.45 4.15 2.33; Ru -4.56 -4.19 2.15; Al -0.03 2.12 -6.22; N -1.98 -4.80 4.03; Al 2.92 4.23 -4.10; Al 5.93 -2.09 -1.96; Al -3.01 -4.20 -4.09; N -1.33 -1.41 6.31; Al 5.94 2.13 -1.96; Al -5.97 2.13 -1.96; Ti 1.33 4.14 5.03; Al -6.00 -2.09 -1.96; Al 5.88 -2.10 2.30; Al 5.98 2.08 2.21; Al -6.03 -2.12 2.14; Ti -3.63 2.56 5.09; N 2.98 4.78 3.75; Al -6.03 2.15 2.20; N 1.64 -2.03 6.28; N -2.32 1.39 6.31; Al 2.92 2.13 -6.16; N -5.86 -1.35 3.87; Al 2.98 -2.08 -6.15; Al -2.97 2.13 -6.19; Al -3.02 -2.10 -6.19; Ti 5.23 0.71 4.91; Al 5.95 0.03 -4.09; N 3.63 0.18 6.24; N -0.34 3.62 6.26; Al -5.99 0.02 -4.10; Ti -4.63 -2.49 5.03; Al 5.94 4.23 0.11; Al -6.02 -4.20 0.05; N 2.64 3.00 6.22; Ti -5.61 0.33 4.92; Ti 4.29 3.53 5.00; Ti -1.01 0.25 7.51; N -0.33 -4.22 6.32; Ru -1.49 -4.18 -6.20; Ru 4.43 0.02 -6.21; N -4.98 -4.15 4.04; N -4.31 -0.79 6.26; Ru 7.41 0.02 -1.95; Ru -4.47 -0.01 -6.25; Ru 7.39 -2.13 0.18; Ru -1.49 4.27 -6.25; Ru 1.43 4.25 -6.28; Ru 7.42 2.16 0.21; Ru -7.48 0.02 -1.97; Ti 1.98 -0.34 7.49; Ru -7.47 2.13 0.15; Ru 7.45 -0.01 2.29; Ru -7.52 -2.06 0.19; Ti 0.03 -2.56 7.50; Ru -7.58 0.10 2.37; Ti 1.00 2.49 7.48; N 6.89 1.30 3.86; N -3.32 -3.65 6.31; Ti -3.63 -5.25 4.97; N -6.95 1.51 3.87; N 5.88 4.07 3.84; N 4.61 -2.63 6.25; Al -0.08 0.07 -8.28; Ti 6.27 -2.08 5.04; Ti -2.98 -1.97 7.51; Al 5.93 4.24 -4.09; Ti -1.98 3.10 7.52; Al -6.02 -4.20 -4.10; N -5.31 2.00 6.30; Ti -3.97 0.86 7.49; Ti 3.96 1.87 7.44; Ti 2.99 -3.16 7.47; N 5.61 2.39 6.20; Ru 4.41 4.25 -6.18; Al 2.92 0.06 -8.20; Ru 7.42 -2.08 -4.07; Ru 7.44 2.13 -4.06; Ru 1.45 2.10 -8.36; Al 5.90 2.14 -6.08; Ru 1.45 -2.01 -8.40; Ru -4.52 -4.20 -6.21; Ru -1.55 2.15 -8.35; Ru 7.42 4.24 -1.97; N 0.33 -0.86 8.73; Ru -7.49 -2.09 -4.08; Ru -7.49 2.13 -4.06; Al 5.93 -2.07 -6.16; Al -5.97 2.13 -6.11; Ru -7.51 -4.20 -1.98; Al -3.01 0.06 -8.30; Al -5.98 -2.10 -6.18; Ru 7.35 4.31 2.43; Ru -7.49 -4.22 2.18; Al 8.87 0.02 0.12; Ru -1.45 -2.17 -8.50; N -0.66 1.92 8.71; N 7.94 -1.54 3.84; Al -8.98 0.03 0.12; Ti 4.94 -0.96 7.46; N 6.61 -0.40 6.22; N 2.31 1.34 8.68; N -2.65 -0.29 8.72; Ti -2.00 -4.75 7.55; Al 0.04 -4.23 -8.21; Ti 7.24 2.93 4.96; Ti 2.95 4.69 7.46; N 4.62 5.20 6.21; Al 8.84 -2.06 2.15; Ti -7.64 -1.87 5.02; Al 8.89 -2.09 -1.97; Al 8.91 2.13 -1.95; Al 0.02 4.25 -8.36; N -6.31 -3.02 6.26; Al 8.92 2.09 2.24; N 3.30 -1.47 8.71; N -1.66 -3.09 8.76; Al -8.99 2.13 -1.97; Ti -6.65 -4.64 4.95; Al -9.01 2.17 2.10; N -7.96 -3.47 3.96; N 1.33 -3.67 8.72; N -7.30 -0.18 6.20; Ru 4.39 2.18 -8.26; Ti 8.26 0.16 4.91; Ru -4.50 2.14 -8.24; Ti -5.98 -1.35 7.47; Al -2.98 -4.24 -8.16; Al 2.95 4.25 -8.19; Ru 7.44 0.05 -6.25; N 1.33 4.16 8.68; Ru -7.48 0.02 -6.22; Ru 4.43 -2.01 -8.44; N -8.97 -0.82 3.75; Ru -4.42 -2.17 -8.44; N -3.64 2.52 8.72; Al 8.90 0.02 -4.10; Al -8.98 0.03 -4.09; Ti 6.29 5.78 4.97; Ti -4.99 -4.15 7.50; Ti -8.60 0.94 4.86; N -1.00 0.85 -9.92; Ti 0.71 0.82 10.02; N -5.33 -5.85 6.24; N 0.02 -1.91 -9.90; N 1.99 0.39 -9.90; Al 5.88 0.07 -8.24; Al -5.96 0.04 -8.20; Ti -1.30 -1.41 9.97; N 5.29 0.74 8.65; N -4.65 -2.52 8.74; Ti 6.95 1.27 7.43; Ti 1.65 -2.01 9.94; Ti -6.97 1.45 7.43; N 4.30 3.56 8.65; Ti 5.91 4.09 7.43; N -3.03 -1.24 -9.82; N -5.65 0.32 8.67; Ti -2.32 1.36 10.03; Ti -0.33 3.60 9.90; N 0.92 3.22 -10.00; Ru 7.41 4.24 -6.22; N 2.92 -2.62 -9.81; Ru 7.40 6.35 -4.07; Ru 10.37 -2.11 0.14; Ti 3.68 0.21 9.98; Ru -7.52 -4.20 -6.26; Ti 2.66 3.01 9.92; N 8.60 1.82 6.21; N -2.04 3.69 -9.91; N -3.64 -5.27 8.70; N 7.60 4.62 6.17; Ti -4.31 -0.82 9.91; Ti -0.35 -4.26 9.97; N -2.00 -4.12 -9.86; N -9.99 2.06 3.80; N -4.04 1.41 -10.02; N 6.28 -2.10 8.67; Ti 7.92 -1.58 7.41; Al 5.88 4.30 -8.19; Al 8.87 -2.08 -6.17; Al -5.96 -4.22 -8.27; Al 8.96 2.14 -6.16; N 4.95 -0.33 -9.92; Al -9.01 2.13 -6.12; N 3.94 2.57 -10.11; Ru 7.32 2.14 -8.20; Ti -3.35 -3.63 10.08; Ti 4.62 -2.61 9.91; Ru -7.43 2.12 -8.21; Ru 7.36 -2.04 -8.33; Ru -7.43 -2.10 -8.35; N 9.58 -1.00 6.21; Ti -5.31 1.95 9.98; Ti -7.99 -3.55 7.44; N 2.94 5.34 -9.81; N 7.27 2.94 8.63; Ti -8.97 -0.72 7.43; N -6.14 -0.71 -9.94; N -5.05 -3.57 -9.94; N -7.65 -1.90 8.67; Ti 5.67 2.40 10.01; N -6.64 -4.69 8.63; Ti 6.64 -0.42 9.85; N 8.26 0.14 8.62; Ti -6.97 -6.38 7.39; N 6.27 5.74 8.61; Ti 4.62 5.22 9.95; Al -8.99 0.01 -8.23; Ti -6.34 -3.03 10.02; Al 8.88 0.07 -8.42; N -8.64 0.95 8.62; Ti -7.32 -0.21 9.91; N 6.93 1.84 -10.10; N -7.02 2.09 -10.11; N 5.93 4.76 -10.05; Ti -5.34 -5.88 9.96; N 7.91 -0.87 -10.00; Ru 7.47 6.39 -8.25; N -8.03 -3.06 -10.03; Ti 7.59 4.62 9.90; Ti 8.62 1.79 10.05; N -7.03 -5.69 -10.10; N -9.04 -0.04 -10.11; Ti 9.57 -1.04 9.83"}, "run_times": ["relaxations with the learned potential PET-MAD, which propose the guest's sites, 3 runs (128 to 303 atoms): 74 to 669 s each on 16 vCPUs (AMD EPYC, Intel Xeon).", "r²SCAN relaxation, 2 runs (128 atoms): 128 to 171 s each on 8 vCPUs (AMD EPYC).", "r²SCAN single point, with a search for lower electronic states, in the DFT code, 2 runs (128 to 303 atoms): 37 to 233 s each on one H200.", "r²SCAN single point, with a search for lower electronic states, in the DFT code (128 atoms): 348 s on 16 vCPUs (AMD EPYC).", "PBEsol stresses of the perfect crystal, for its lattice, in the DFT code (2 atoms): 5 s on 16 vCPUs (AMD EPYC).", "PBEsol single point, with a search for lower electronic states, in the DFT code (128 atoms): 139 s on 16 vCPUs (AMD EPYC).", "PBEsol single point, with a search for lower electronic states, in the DFT code, 3 runs (128 to 303 atoms): 22 to 68 s each on one H200.", "RPBE stresses of the perfect crystal, for its lattice, in the DFT code (2 atoms): 5 s on 16 vCPUs (AMD EPYC).", "RPBE single point, with a search for lower electronic states, in the DFT code (128 atoms): 201 s on 16 vCPUs (AMD EPYC).", "RPBE single point, with a search for lower electronic states, in the DFT code, 4 runs (128 to 303 atoms): 24 to 71 s each on one H100.", "r²SCAN relaxation, 9 runs (303 atoms): 436 to 1,608 s each on 16 vCPUs (AMD EPYC, Intel Xeon).", "r²SCAN relaxation, 8 runs (303 atoms): 16 to 31 s each on one H100.", "r²SCAN single point, with a search for lower electronic states, in the DFT code (303 atoms): 1,248 s on 32 vCPUs (AMD EPYC).", "r²SCAN single point, with a search for lower electronic states, in the DFT code, 10 runs (303 atoms): 76 to 226 s each on one H100.", "PBEsol single point, with a search for lower electronic states, in the DFT code, 3 runs (303 atoms): 37 to 66 s each on one H100.", "RPBE single point, with a search for lower electronic states, in the DFT code, 2 runs (303 atoms): 43 to 70 s each on one H200.", "r²SCAN relaxation (303 atoms): 37 s on one H200."]}